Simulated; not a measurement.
{"material": "amorphous Nb₀.₆Ta₀.₄O₂.₅ on 4H-SiC", "family": "amorphous insulators on GaN and silicon carbide", "design": {"channel": "4H-SiC", "host": "Nb", "guest": "Ta", "share": 0.4, "nitrogen": 0}, "what": "one periodic stack of amorphous Nb₀.₆Ta₀.₄O₂.₅ and 4H-SiC(0001), with two interfaces", "formula": "Nb17Ta11C120H24O82Si120", "method": "Quenched from the melt with the learned potential PET-MAD, and partly relaxed in r²SCAN with the channel's inner planes held. The barriers use this stack's line-up, HSE06 edges for the channel, and dielectric-dependent PBE0 edges for the vibrating glass. The channel is two mirrored halves, whose backs are capped with hydrogen and face each other across a gap.", "check_against_measurements": {"summary": "Barriers for holes were compared with 18 photoemission values from three groups, mostly of simple oxides on GaN. A change of insulator within one group's values was 0.63 eV off, against 1.03 eV for predicting no change, but among the metal oxides alone it was hardly better than predicting no change. Barriers for electrons failed the same check (1.6 eV off, no better than no change), and oxynitrides, the interface's own dipole and the other properties are unchecked.", "properties": {"barrier for holes": {"bar": "missed, with an error in a change of 0.63 eV, where 0.5 was allowed and predicting no change gives 1.03", "least_change_taken_as_resolved": "0.65 eV"}}, "failed": {"barrier for electrons": "an error in a change of 1.63 eV, against a bar of 0.50 and 1.60 for predicting no change"}}, "known_limit": "Against 12 measured cases on GaN and SiC, ten of this method's conduction edges were within about 0.8 eV, as often high as low. MgO's was about 3 eV too low, and that of an oxide of Al and Ti 1.5 eV too high. So a change in the barrier for electrons between insulators was no better than predicting none.", "caveats": ["By our own rule, a cell is partly crystallised if its cations' strongest Bragg peak is over half a perfect crystal's. Glassy ones have 0.15 to 0.4 of it, and some lie between.", "The hybrid's gaps of these glasses can miss those of real films by about 2 eV either way. Silica's is 9.9 eV against a measured 8.9 (Afanas'ev and Stesmans, 2000), and MgO's barriers on GaN are 2.3 eV for holes and 0.1 for electrons, against a measured 1.2 and 2.8 (Supardan and colleagues, 2019)."], "quench_ps": 13.8, "partly_crystallised": false, "strongest_bragg_peak_of_the_cations": 0.251, "barriers_ev": {"electrons": -0.202, "holes": 2.121}, "r2scan_gap_at_one_k_point_ev": 1.744, "largest_force_left_ev_angstrom": 0.045, "structure_from_learned_potential": {"lattice_angstrom": [[9.228, 5.328, 0.0], [-9.228, 5.328, 0.0], [0.0, 0.0, 49.435]], "sites_fractional": [["Si", 0.9953, 0.4991, 0.5552], ["Si", 0.1664, 0.834, 0.5566], ["Si", 0.9993, 0.0036, 0.5514], ["Si", 0.1682, 0.3318, 0.5559], ["Si", 0.3371, 0.6683, 0.554], ["Si", 0.3331, 0.1683, 0.5545], ["Si", 0.5028, 0.5053, 0.5546], ["Si", 0.6695, 0.8371, 0.5533], ["Si", 0.5037, 0.0024, 0.5542], ["Si", 0.6688, 0.3365, 0.5536], ["Si", 0.8364, 0.676, 0.5553], ["Si", 0.8311, 0.1686, 0.5541], ["C", 0.1667, 0.6675, 0.5434], ["C", 0.3334, 0.9998, 0.5431], ["C", 0.1686, 0.1694, 0.5409], ["C", 0.3328, 0.4994, 0.5419], ["C", 0.5016, 0.8352, 0.541], ["C", 0.5003, 0.3359, 0.5423], ["C", 0.6689, 0.6702, 0.5413], ["C", 0.8319, 0.0034, 0.5402], ["C", 0.6666, 0.1694, 0.5407], ["C", 0.8339, 0.5062, 0.5417], ["C", 0.0041, 0.8366, 0.5415], ["C", 0.0017, 0.3345, 0.5427], ["Si", 0.1664, 0.6669, 0.5042], ["Si", 0.3328, 0.9995, 0.5041], ["Si", 0.1673, 0.1678, 0.5032], ["Si", 0.3328, 0.4994, 0.5038], ["Si", 0.5004, 0.8336, 0.5033], ["Si", 0.4999, 0.3339, 0.5038], ["Si", 0.6671, 0.6671, 0.5034], ["Si", 0.8325, 0.0006, 0.5028], ["Si", 0.6667, 0.167, 0.5032], ["Si", 0.8334, 0.5014, 0.5037], ["Si", 0.0011, 0.8333, 0.5035], ["Si", 0.0005, 0.3335, 0.5041], ["C", 0.1667, 0.5, 0.4908], ["C", 0.3333, 0.8333, 0.4908], ["C", 0.1667, 1.0, 0.4908], ["C", 0.3333, 0.3333, 0.4908], ["C", 0.5, 0.6667, 0.4908], ["C", 0.5, 0.1667, 0.4908], ["C", 0.6667, 0.5, 0.4908], ["C", 0.8333, 0.8333, 0.4908], ["C", 0.6667, 1.0, 0.4908], ["C", 0.8333, 0.3333, 0.4908], ["C", 0.0, 0.6667, 0.4908], ["C", 0.0, 0.1667, 0.4908], ["Si", 0.1667, 0.5, 0.4525], ["Si", 0.3333, 0.8333, 0.4525], ["Si", 0.1667, 1.0, 0.4525], ["Si", 0.3333, 0.3333, 0.4525], ["Si", 0.5, 0.6667, 0.4525], ["Si", 0.5, 0.1667, 0.4525], ["Si", 0.6667, 0.5, 0.4525], ["Si", 0.8333, 0.8333, 0.4525], ["Si", 0.6667, 1.0, 0.4525], ["Si", 0.8333, 0.3333, 0.4525], ["Si", 0.0, 0.6667, 0.4525], ["Si", 0.0, 0.1667, 0.4525], ["C", 0.1667, 0.6667, 0.4397], ["C", 0.3333, 0.0, 0.4397], ["C", 0.1667, 0.1667, 0.4397], ["C", 0.3333, 0.5, 0.4397], ["C", 0.5, 0.8333, 0.4397], ["C", 0.5, 0.3333, 0.4397], ["C", 0.6667, 0.6667, 0.4397], ["C", 0.8333, 0.0, 0.4397], ["C", 0.6667, 0.1667, 0.4397], ["C", 0.8333, 0.5, 0.4397], ["C", 0.0, 0.8333, 0.4397], ["C", 0.0, 0.3333, 0.4397], ["Si", 0.1667, 0.6667, 0.4015], ["Si", 0.3333, 0.0, 0.4015], ["Si", 0.1667, 0.1667, 0.4015], ["Si", 0.3333, 0.5, 0.4015], ["Si", 0.5, 0.8333, 0.4015], ["Si", 0.5, 0.3333, 0.4015], ["Si", 0.6667, 0.6667, 0.4015], ["Si", 0.8333, 0.0, 0.4015], ["Si", 0.6667, 0.1667, 0.4015], ["Si", 0.8333, 0.5, 0.4015], ["Si", 0.0, 0.8333, 0.4015], ["Si", 0.0, 0.3333, 0.4015], ["C", 1.0, 0.5, 0.3889], ["C", 0.1667, 0.8333, 0.3889], ["C", 0.0, 0.0, 0.3889], ["C", 0.1667, 0.3333, 0.3889], ["C", 0.3333, 0.6667, 0.3889], ["C", 0.3333, 0.1667, 0.3889], ["C", 0.5, 0.5, 0.3889], ["C", 0.6667, 0.8333, 0.3889], ["C", 0.5, 1.0, 0.3889], ["C", 0.6667, 0.3333, 0.3889], ["C", 0.8333, 0.6667, 0.3889], ["C", 0.8333, 0.1667, 0.3889], ["Si", 1.0, 0.5, 0.3506], ["Si", 0.1667, 0.8333, 0.3506], ["Si", 0.0, 0.0, 0.3506], ["Si", 0.1667, 0.3333, 0.3506], ["Si", 0.3333, 0.6667, 0.3506], ["Si", 0.3333, 0.1667, 0.3506], ["Si", 0.5, 0.5, 0.3506], ["Si", 0.6667, 0.8333, 0.3506], ["Si", 0.5, 1.0, 0.3506], ["Si", 0.6667, 0.3333, 0.3506], ["Si", 0.8333, 0.6667, 0.3506], ["Si", 0.8333, 0.1667, 0.3506], ["C", 0.1667, 0.6667, 0.3379], ["C", 0.3333, 0.0, 0.3379], ["C", 0.1667, 0.1667, 0.3379], ["C", 0.3333, 0.5, 0.3379], ["C", 0.5, 0.8333, 0.3379], ["C", 0.5, 0.3333, 0.3379], ["C", 0.6667, 0.6667, 0.3379], ["C", 0.8333, 0.0, 0.3379], ["C", 0.6667, 0.1667, 0.3379], ["C", 0.8333, 0.5, 0.3379], ["C", 0.0, 0.8333, 0.3379], ["C", 0.0, 0.3333, 0.3379], ["H", 0.1667, 0.6667, 0.3162], ["H", 0.3333, 0.0, 0.3162], ["H", 0.1667, 0.1667, 0.3162], ["H", 0.3333, 0.5, 0.3162], ["H", 0.5, 0.8333, 0.3162], ["H", 0.5, 0.3333, 0.3162], ["H", 0.6667, 0.6667, 0.3162], ["H", 0.8333, 0.0, 0.3162], ["H", 0.6667, 0.1667, 0.3162], ["H", 0.8333, 0.5, 0.3162], ["H", 0.0, 0.8333, 0.3162], ["H", 0.0, 0.3333, 0.3162], ["Si", 0.9983, 0.5044, 0.9989], ["Si", 0.1666, 0.8356, 0.0013], ["Si", 0.0021, 0.0051, 0.0], ["Si", 0.1686, 0.3365, 0.0006], ["Si", 0.3334, 0.6669, 0.0007], ["Si", 0.3311, 0.1698, 0.9997], ["Si", 0.503, 0.5023, 0.0018], ["Si", 0.6632, 0.8348, 0.9997], ["Si", 0.4974, 0.9983, 0.0001], ["Si", 0.6694, 0.3387, 0.9995], ["Si", 0.8344, 0.6674, 0.9999], ["Si", 0.8328, 0.1685, 0.9972], ["C", 0.167, 0.6681, 0.0125], ["C", 0.3334, 0.0035, 0.0125], ["C", 0.1667, 0.1699, 0.0134], ["C", 0.3346, 0.5017, 0.0134], ["C", 0.4983, 0.8336, 0.0134], ["C", 0.5006, 0.334, 0.0124], ["C", 0.6686, 0.6704, 0.0125], ["C", 0.8324, 0.0018, 0.0114], ["C", 0.6663, 0.1681, 0.0112], ["C", 0.8336, 0.5021, 0.0135], ["C", 0.9996, 0.8363, 0.0125], ["C", 0.9995, 0.3356, 0.0112], ["Si", 0.1665, 0.6666, 0.0509], ["Si", 0.3335, 0.0009, 0.0509], ["Si", 0.1666, 0.1672, 0.0511], ["Si", 0.3334, 0.5002, 0.0513], ["Si", 0.4997, 0.8333, 0.0512], ["Si", 0.5002, 0.3331, 0.0509], ["Si", 0.6673, 0.6676, 0.0509], ["Si", 0.8331, 0.0007, 0.0503], ["Si", 0.6671, 0.1671, 0.0502], ["Si", 0.8334, 0.5002, 0.051], ["Si", 0.9996, 0.8338, 0.0509], ["Si", 0.9993, 0.3334, 0.0502], ["C", 0.1667, 0.5, 0.0636], ["C", 0.3333, 0.8333, 0.0636], ["C", 0.1667, 1.0, 0.0636], ["C", 0.3333, 0.3333, 0.0636], ["C", 0.5, 0.6667, 0.0636], ["C", 0.5, 0.1667, 0.0636], ["C", 0.6667, 0.5, 0.0636], ["C", 0.8333, 0.8333, 0.0636], ["C", 0.6667, 1.0, 0.0636], ["C", 0.8333, 0.3333, 0.0636], ["C", 0.0, 0.6667, 0.0636], ["C", 0.0, 0.1667, 0.0636], ["Si", 0.1667, 0.5, 0.1019], ["Si", 0.3333, 0.8333, 0.1019], ["Si", 0.1667, 1.0, 0.1019], ["Si", 0.3333, 0.3333, 0.1019], ["Si", 0.5, 0.6667, 0.1019], ["Si", 0.5, 0.1667, 0.1019], ["Si", 0.6667, 0.5, 0.1019], ["Si", 0.8333, 0.8333, 0.1019], ["Si", 0.6667, 1.0, 0.1019], ["Si", 0.8333, 0.3333, 0.1019], ["Si", 0.0, 0.6667, 0.1019], ["Si", 0.0, 0.1667, 0.1019], ["C", 0.1667, 0.6667, 0.1146], ["C", 0.3333, 0.0, 0.1146], ["C", 0.1667, 0.1667, 0.1146], ["C", 0.3333, 0.5, 0.1146], ["C", 0.5, 0.8333, 0.1146], ["C", 0.5, 0.3333, 0.1146], ["C", 0.6667, 0.6667, 0.1146], ["C", 0.8333, 0.0, 0.1146], ["C", 0.6667, 0.1667, 0.1146], ["C", 0.8333, 0.5, 0.1146], ["C", 0.0, 0.8333, 0.1146], ["C", 0.0, 0.3333, 0.1146], ["Si", 0.1667, 0.6667, 0.1528], ["Si", 0.3333, 0.0, 0.1528], ["Si", 0.1667, 0.1667, 0.1528], ["Si", 0.3333, 0.5, 0.1528], ["Si", 0.5, 0.8333, 0.1528], ["Si", 0.5, 0.3333, 0.1528], ["Si", 0.6667, 0.6667, 0.1528], ["Si", 0.8333, 0.0, 0.1528], ["Si", 0.6667, 0.1667, 0.1528], ["Si", 0.8333, 0.5, 0.1528], ["Si", 0.0, 0.8333, 0.1528], ["Si", 0.0, 0.3333, 0.1528], ["C", 1.0, 0.5, 0.1654], ["C", 0.1667, 0.8333, 0.1654], ["C", 0.0, 0.0, 0.1654], ["C", 0.1667, 0.3333, 0.1654], ["C", 0.3333, 0.6667, 0.1654], ["C", 0.3333, 0.1667, 0.1654], ["C", 0.5, 0.5, 0.1654], ["C", 0.6667, 0.8333, 0.1654], ["C", 0.5, 1.0, 0.1654], ["C", 0.6667, 0.3333, 0.1654], ["C", 0.8333, 0.6667, 0.1654], ["C", 0.8333, 0.1667, 0.1654], ["Si", 1.0, 0.5, 0.2037], ["Si", 0.1667, 0.8333, 0.2037], ["Si", 0.0, 0.0, 0.2037], ["Si", 0.1667, 0.3333, 0.2037], ["Si", 0.3333, 0.6667, 0.2037], ["Si", 0.3333, 0.1667, 0.2037], ["Si", 0.5, 0.5, 0.2037], ["Si", 0.6667, 0.8333, 0.2037], ["Si", 0.5, 1.0, 0.2037], ["Si", 0.6667, 0.3333, 0.2037], ["Si", 0.8333, 0.6667, 0.2037], ["Si", 0.8333, 0.1667, 0.2037], ["C", 0.1667, 0.6667, 0.2165], ["C", 0.3333, 0.0, 0.2165], ["C", 0.1667, 0.1667, 0.2165], ["C", 0.3333, 0.5, 0.2165], ["C", 0.5, 0.8333, 0.2165], ["C", 0.5, 0.3333, 0.2165], ["C", 0.6667, 0.6667, 0.2165], ["C", 0.8333, 0.0, 0.2165], ["C", 0.6667, 0.1667, 0.2165], ["C", 0.8333, 0.5, 0.2165], ["C", 0.0, 0.8333, 0.2165], ["C", 0.0, 0.3333, 0.2165], ["H", 0.1667, 0.6667, 0.2381], ["H", 0.3333, 0.0, 0.2381], ["H", 0.1667, 0.1667, 0.2381], ["H", 0.3333, 0.5, 0.2381], ["H", 0.5, 0.8333, 0.2381], ["H", 0.5, 0.3333, 0.2381], ["H", 0.6667, 0.6667, 0.2381], ["H", 0.8333, 0.0, 0.2381], ["H", 0.6667, 0.1667, 0.2381], ["H", 0.8333, 0.5, 0.2381], ["H", 0.0, 0.8333, 0.2381], ["H", 0.0, 0.3333, 0.2381], ["O", 0.1896, 0.3454, 0.967], ["O", 0.9278, 0.3673, 0.773], ["O", 0.6813, 0.3392, 0.5862], ["O", 0.9394, 0.7878, 0.6414], ["Ta", 0.1643, 0.1579, 0.9415], ["O", 0.5093, 0.5284, 0.5872], ["O", 0.1923, 0.6444, 0.6318], ["O", 0.4191, 0.9821, 0.7314], ["Ta", 0.8401, 0.1786, 0.9237], ["Ta", 0.1384, 0.4598, 0.6484], ["Ta", 0.7167, 0.796, 0.8393], ["O", 0.5246, 0.6745, 0.822], ["O", 0.8152, 0.8365, 0.803], ["Nb", 0.7561, 0.5947, 0.6508], ["Nb", 0.8325, 0.1601, 0.7763], ["O", 0.6153, 0.7002, 0.8735], ["O", 0.2974, 0.7574, 0.7006], ["O", 0.9663, 0.3443, 0.6307], ["O", 0.7208, 0.5388, 0.915], ["O", 0.9844, 0.6338, 0.7997], ["O", 0.6843, 0.6997, 0.6295], ["O", 0.6388, 0.8326, 0.9668], ["O", 0.3803, 0.7424, 0.7674], ["O", 0.2103, 0.4548, 0.7329], ["Nb", 0.6634, 0.0235, 0.6137], ["O", 0.4233, 0.2477, 0.7472], ["O", 0.8434, 0.355, 0.9243], ["O", 0.0046, 0.6839, 0.9196], ["O", 0.1581, 0.8247, 0.5909], ["O", 0.6529, 0.0017, 0.9214], ["O", 0.6832, 0.3621, 0.9665], ["O", 0.6521, 0.9656, 0.7838], ["Nb", 0.8272, 0.5064, 0.9425], ["O", 0.2445, 0.8922, 0.6544], ["O", 0.0277, 0.5962, 0.7275], ["O", 0.3775, 0.2666, 0.6405], ["O", 0.8137, 0.1656, 0.5869], ["O", 0.5041, 0.5048, 0.9681], ["O", 0.8415, 0.1905, 0.885], ["Nb", 0.7694, 0.8354, 0.7667], ["O", 0.663, 0.1477, 0.7506], ["Nb", 0.3981, 0.609, 0.7923], ["Nb", 0.3706, 0.3901, 0.6683], ["O", 0.9283, 0.572, 0.6343], ["O", 0.3111, 0.3433, 0.923], ["O", 0.0202, 0.1852, 0.9239], ["O", 0.2148, 0.5561, 0.8078], ["O", 0.3608, 0.5261, 0.6349], ["O", 0.9089, 0.0598, 0.7595], ["O", 0.3615, 0.6742, 0.5866], ["O", 0.8348, 0.6568, 0.9671], ["O", 0.6799, 0.4147, 0.6359], ["O", 0.1607, 0.2883, 0.6476], ["Nb", 0.3591, 0.3931, 0.7377], ["O", 0.5681, 0.5157, 0.6709], ["O", 0.7484, 0.9746, 0.8464], ["O", 0.4756, 0.1493, 0.6932], ["Nb", 0.1713, 0.5623, 0.7082], ["O", 0.8496, 0.7119, 0.5877], ["Nb", 0.7719, 0.7111, 0.893], ["Ta", 0.8172, 0.3767, 0.615], ["O", 0.4661, 0.6668, 0.9231], ["O", 0.8308, 0.1671, 0.9643], ["O", 0.9842, 0.0076, 0.5836], ["O", 0.3108, 0.2939, 0.701], ["O", 0.3346, 0.8321, 0.9219], ["O", 0.6322, 0.1655, 0.8421], ["Ta", 0.8805, 0.8785, 0.6129], ["O", 0.9892, 0.5169, 0.9664], ["O", 0.0237, 0.0273, 0.9672], ["O", 0.7097, 0.4027, 0.7264], ["O", 0.1787, 0.0156, 0.9199], ["O", 0.5177, 0.5371, 0.7272], ["Ta", 0.511, 0.8524, 0.9415], ["O", 0.0347, 0.4722, 0.6797], ["O", 0.3507, 0.4308, 0.777], ["O", 0.92, 0.3991, 0.8381], ["Nb", 0.801, 0.1899, 0.8474], ["O", 0.3386, 0.6567, 0.9671], ["Ta", 0.4942, 0.6664, 0.6117], ["O", 0.8487, 0.7375, 0.7457], ["Nb", 0.0095, 0.4893, 0.8052], ["O", 0.6767, 0.8425, 0.5869], ["O", 0.3149, 0.1723, 0.9669], ["O", 0.8207, 0.998, 0.6289], ["Nb", 0.5448, 0.2055, 0.7287], ["O", 0.5189, 0.0015, 0.5869], ["Nb", 0.3694, 0.5038, 0.9448], ["O", 0.1556, 0.9321, 0.7057], ["O", 0.1757, 0.315, 0.5891], ["O", 0.8432, 0.635, 0.6878], ["Nb", 0.1138, 0.7661, 0.6279], ["O", 0.6491, 0.8745, 0.7332], ["O", 0.8891, 0.1739, 0.8112], ["O", 0.8388, 0.8625, 0.9132], ["O", 0.3219, 0.1688, 0.5874], ["Nb", 0.8552, 0.5973, 0.7233], ["Ta", 0.1709, 0.8414, 0.9311], ["Ta", 0.2203, 0.2032, 0.6158], ["O", 0.484, 0.9728, 0.9673], ["Nb", 0.3077, 0.9434, 0.6924], ["O", 0.5913, 0.6842, 0.7719], ["Ta", 0.5311, 0.9157, 0.7522], ["O", 0.9701, 0.4871, 0.5875], ["O", 0.1665, 0.8387, 0.9681], ["O", 0.5273, 0.8421, 0.6297], ["O", 0.6865, 0.1812, 0.6321], ["O", 0.8632, 0.7706, 0.8575], ["O", 0.2799, 0.5092, 0.6811], ["O", 0.0961, 0.0156, 0.6254]]}, "structure_after_r2scan": {"lattice_angstrom": [[9.228, 5.328, 0.0], [-9.228, 5.328, 0.0], [0.0, 0.0, 49.435]], "sites_fractional": [["Si", 0.9951, 0.496, 0.5549], ["Si", 0.1664, 0.8299, 0.5566], ["Si", 0.0009, 0.0035, 0.5527], ["Si", 0.1679, 0.3292, 0.5553], ["Si", 0.3364, 0.6656, 0.5539], ["Si", 0.3329, 0.165, 0.5537], ["Si", 0.502, 0.5022, 0.5542], ["Si", 0.6686, 0.8337, 0.5534], ["Si", 0.5033, 0.9996, 0.5541], ["Si", 0.6675, 0.3337, 0.5532], ["Si", 0.8364, 0.6734, 0.5547], ["Si", 0.831, 0.167, 0.5543], ["C", 0.1663, 0.6644, 0.5433], ["C", 0.3333, 0.9968, 0.543], ["C", 0.1681, 0.1666, 0.5407], ["C", 0.3326, 0.4975, 0.5418], ["C", 0.5013, 0.8327, 0.5411], ["C", 0.4997, 0.3335, 0.5421], ["C", 0.6686, 0.6677, 0.5413], ["C", 0.8328, 0.0011, 0.5412], ["C", 0.6664, 0.1671, 0.5408], ["C", 0.8335, 0.5039, 0.5417], ["C", 0.0045, 0.8361, 0.542], ["C", 0.0011, 0.332, 0.5426], ["Si", 0.1664, 0.6663, 0.5041], ["Si", 0.3328, 0.9988, 0.504], ["Si", 0.1669, 0.1669, 0.5031], ["Si", 0.3327, 0.4991, 0.5036], ["Si", 0.5004, 0.8332, 0.5033], ["Si", 0.4998, 0.3335, 0.5036], ["Si", 0.6671, 0.6667, 0.5033], ["Si", 0.8328, 0.0003, 0.5032], ["Si", 0.6666, 0.1665, 0.5032], ["Si", 0.8333, 0.5011, 0.5036], ["Si", 0.0013, 0.8337, 0.5036], ["Si", 0.0004, 0.3329, 0.5039], ["C", 0.1667, 0.5, 0.4908], ["C", 0.3333, 0.8333, 0.4908], ["C", 0.1667, 1.0, 0.4908], ["C", 0.3333, 0.3333, 0.4908], ["C", 0.5, 0.6667, 0.4908], ["C", 0.5, 0.1667, 0.4908], ["C", 0.6667, 0.5, 0.4908], ["C", 0.8333, 0.8333, 0.4908], ["C", 0.6667, 1.0, 0.4908], ["C", 0.8333, 0.3333, 0.4908], ["C", 0.0, 0.6667, 0.4908], ["C", 0.0, 0.1667, 0.4908], ["Si", 0.1667, 0.5, 0.4525], ["Si", 0.3333, 0.8333, 0.4525], ["Si", 0.1667, 1.0, 0.4525], ["Si", 0.3333, 0.3333, 0.4525], ["Si", 0.5, 0.6667, 0.4525], ["Si", 0.5, 0.1667, 0.4525], ["Si", 0.6667, 0.5, 0.4525], ["Si", 0.8333, 0.8333, 0.4525], ["Si", 0.6667, 1.0, 0.4525], ["Si", 0.8333, 0.3333, 0.4525], ["Si", 0.0, 0.6667, 0.4525], ["Si", 0.0, 0.1667, 0.4525], ["C", 0.1667, 0.6667, 0.4397], ["C", 0.3333, 0.0, 0.4397], ["C", 0.1667, 0.1667, 0.4397], ["C", 0.3333, 0.5, 0.4397], ["C", 0.5, 0.8333, 0.4397], ["C", 0.5, 0.3333, 0.4397], ["C", 0.6667, 0.6667, 0.4397], ["C", 0.8333, 0.0, 0.4397], ["C", 0.6667, 0.1667, 0.4397], ["C", 0.8333, 0.5, 0.4397], ["C", 0.0, 0.8333, 0.4397], ["C", 0.0, 0.3333, 0.4397], ["Si", 0.1667, 0.6667, 0.4015], ["Si", 0.3333, 0.0, 0.4015], ["Si", 0.1667, 0.1667, 0.4015], ["Si", 0.3333, 0.5, 0.4015], ["Si", 0.5, 0.8333, 0.4015], ["Si", 0.5, 0.3333, 0.4015], ["Si", 0.6667, 0.6667, 0.4015], ["Si", 0.8333, 0.0, 0.4015], ["Si", 0.6667, 0.1667, 0.4015], ["Si", 0.8333, 0.5, 0.4015], ["Si", 0.0, 0.8333, 0.4015], ["Si", 0.0, 0.3333, 0.4015], ["C", 1.0, 0.5, 0.3889], ["C", 0.1667, 0.8333, 0.3889], ["C", 0.0, 0.0, 0.3889], ["C", 0.1667, 0.3333, 0.3889], ["C", 0.3333, 0.6667, 0.3889], ["C", 0.3333, 0.1667, 0.3889], ["C", 0.5, 0.5, 0.3889], ["C", 0.6667, 0.8333, 0.3889], ["C", 0.5, 1.0, 0.3889], ["C", 0.6667, 0.3333, 0.3889], ["C", 0.8333, 0.6667, 0.3889], ["C", 0.8333, 0.1667, 0.3889], ["Si", 1.0, 0.5, 0.3506], ["Si", 0.1667, 0.8333, 0.3506], ["Si", 0.0, 0.0, 0.3506], ["Si", 0.1667, 0.3333, 0.3506], ["Si", 0.3333, 0.6667, 0.3506], ["Si", 0.3333, 0.1667, 0.3506], ["Si", 0.5, 0.5, 0.3506], ["Si", 0.6667, 0.8333, 0.3506], ["Si", 0.5, 1.0, 0.3506], ["Si", 0.6667, 0.3333, 0.3506], ["Si", 0.8333, 0.6667, 0.3506], ["Si", 0.8333, 0.1667, 0.3506], ["C", 0.1667, 0.6667, 0.3379], ["C", 0.3333, 0.0, 0.3379], ["C", 0.1667, 0.1667, 0.3379], ["C", 0.3333, 0.5, 0.3379], ["C", 0.5, 0.8333, 0.3379], ["C", 0.5, 0.3333, 0.3379], ["C", 0.6667, 0.6667, 0.3379], ["C", 0.8333, 0.0, 0.3379], ["C", 0.6667, 0.1667, 0.3379], ["C", 0.8333, 0.5, 0.3379], ["C", 0.0, 0.8333, 0.3379], ["C", 0.0, 0.3333, 0.3379], ["H", 0.1667, 0.6667, 0.3162], ["H", 0.3333, 0.0, 0.3162], ["H", 0.1667, 0.1667, 0.3162], ["H", 0.3333, 0.5, 0.3162], ["H", 0.5, 0.8333, 0.3162], ["H", 0.5, 0.3333, 0.3162], ["H", 0.6667, 0.6667, 0.3162], ["H", 0.8333, 0.0, 0.3162], ["H", 0.6667, 0.1667, 0.3162], ["H", 0.8333, 0.5, 0.3162], ["H", 0.0, 0.8333, 0.3162], ["H", 0.0, 0.3333, 0.3162], ["Si", 0.9979, 0.5018, 0.9992], ["Si", 0.1649, 0.8331, 0.0011], ["Si", 0.0011, 0.0026, 0.0001], ["Si", 0.1675, 0.3341, 0.0006], ["Si", 0.3323, 0.6645, 0.0008], ["Si", 0.3303, 0.1673, 0.0], ["Si", 0.5018, 0.5002, 0.0017], ["Si", 0.6621, 0.8324, 0.9997], ["Si", 0.4955, 0.9954, 0.0003], ["Si", 0.6673, 0.3341, 0.0004], ["Si", 0.8329, 0.6644, 1.0], ["Si", 0.8316, 0.1652, 0.9975], ["C", 0.1661, 0.6664, 0.0124], ["C", 0.3318, 0.0008, 0.0125], ["C", 0.1658, 0.1679, 0.0135], ["C", 0.3337, 0.4995, 0.0134], ["C", 0.4974, 0.8314, 0.0136], ["C", 0.4995, 0.3321, 0.0126], ["C", 0.6676, 0.6682, 0.0124], ["C", 0.8316, 0.9994, 0.0115], ["C", 0.6649, 0.1647, 0.0115], ["C", 0.8326, 0.4993, 0.0136], ["C", 0.9984, 0.8337, 0.0124], ["C", 0.9987, 0.3333, 0.0112], ["Si", 0.1664, 0.6664, 0.0508], ["Si", 0.3331, 0.0003, 0.0509], ["Si", 0.1664, 0.1669, 0.0512], ["Si", 0.3333, 0.4998, 0.0513], ["Si", 0.4995, 0.8329, 0.0512], ["Si", 0.4998, 0.3328, 0.051], ["Si", 0.6671, 0.6672, 0.0509], ["Si", 0.8329, 0.0, 0.0503], ["Si", 0.6667, 0.1662, 0.0503], ["Si", 0.8333, 0.4997, 0.0511], ["Si", 0.9994, 0.8333, 0.0508], ["Si", 0.9992, 0.3329, 0.0502], ["C", 0.1667, 0.5, 0.0636], ["C", 0.3333, 0.8333, 0.0636], ["C", 0.1667, 1.0, 0.0636], ["C", 0.3333, 0.3333, 0.0636], ["C", 0.5, 0.6667, 0.0636], ["C", 0.5, 0.1667, 0.0636], ["C", 0.6667, 0.5, 0.0636], ["C", 0.8333, 0.8333, 0.0636], ["C", 0.6667, 1.0, 0.0636], ["C", 0.8333, 0.3333, 0.0636], ["C", 0.0, 0.6667, 0.0636], ["C", 0.0, 0.1667, 0.0636], ["Si", 0.1667, 0.5, 0.1019], ["Si", 0.3333, 0.8333, 0.1019], ["Si", 0.1667, 1.0, 0.1019], ["Si", 0.3333, 0.3333, 0.1019], ["Si", 0.5, 0.6667, 0.1019], ["Si", 0.5, 0.1667, 0.1019], ["Si", 0.6667, 0.5, 0.1019], ["Si", 0.8333, 0.8333, 0.1019], ["Si", 0.6667, 1.0, 0.1019], ["Si", 0.8333, 0.3333, 0.1019], ["Si", 0.0, 0.6667, 0.1019], ["Si", 0.0, 0.1667, 0.1019], ["C", 0.1667, 0.6667, 0.1146], ["C", 0.3333, 0.0, 0.1146], ["C", 0.1667, 0.1667, 0.1146], ["C", 0.3333, 0.5, 0.1146], ["C", 0.5, 0.8333, 0.1146], ["C", 0.5, 0.3333, 0.1146], ["C", 0.6667, 0.6667, 0.1146], ["C", 0.8333, 0.0, 0.1146], ["C", 0.6667, 0.1667, 0.1146], ["C", 0.8333, 0.5, 0.1146], ["C", 0.0, 0.8333, 0.1146], ["C", 0.0, 0.3333, 0.1146], ["Si", 0.1667, 0.6667, 0.1528], ["Si", 0.3333, 0.0, 0.1528], ["Si", 0.1667, 0.1667, 0.1528], ["Si", 0.3333, 0.5, 0.1528], ["Si", 0.5, 0.8333, 0.1528], ["Si", 0.5, 0.3333, 0.1528], ["Si", 0.6667, 0.6667, 0.1528], ["Si", 0.8333, 0.0, 0.1528], ["Si", 0.6667, 0.1667, 0.1528], ["Si", 0.8333, 0.5, 0.1528], ["Si", 0.0, 0.8333, 0.1528], ["Si", 0.0, 0.3333, 0.1528], ["C", 1.0, 0.5, 0.1654], ["C", 0.1667, 0.8333, 0.1654], ["C", 0.0, 0.0, 0.1654], ["C", 0.1667, 0.3333, 0.1654], ["C", 0.3333, 0.6667, 0.1654], ["C", 0.3333, 0.1667, 0.1654], ["C", 0.5, 0.5, 0.1654], ["C", 0.6667, 0.8333, 0.1654], ["C", 0.5, 1.0, 0.1654], ["C", 0.6667, 0.3333, 0.1654], ["C", 0.8333, 0.6667, 0.1654], ["C", 0.8333, 0.1667, 0.1654], ["Si", 1.0, 0.5, 0.2037], ["Si", 0.1667, 0.8333, 0.2037], ["Si", 0.0, 0.0, 0.2037], ["Si", 0.1667, 0.3333, 0.2037], ["Si", 0.3333, 0.6667, 0.2037], ["Si", 0.3333, 0.1667, 0.2037], ["Si", 0.5, 0.5, 0.2037], ["Si", 0.6667, 0.8333, 0.2037], ["Si", 0.5, 1.0, 0.2037], ["Si", 0.6667, 0.3333, 0.2037], ["Si", 0.8333, 0.6667, 0.2037], ["Si", 0.8333, 0.1667, 0.2037], ["C", 0.1667, 0.6667, 0.2165], ["C", 0.3333, 0.0, 0.2165], ["C", 0.1667, 0.1667, 0.2165], ["C", 0.3333, 0.5, 0.2165], ["C", 0.5, 0.8333, 0.2165], ["C", 0.5, 0.3333, 0.2165], ["C", 0.6667, 0.6667, 0.2165], ["C", 0.8333, 0.0, 0.2165], ["C", 0.6667, 0.1667, 0.2165], ["C", 0.8333, 0.5, 0.2165], ["C", 0.0, 0.8333, 0.2165], ["C", 0.0, 0.3333, 0.2165], ["H", 0.1667, 0.6667, 0.2381], ["H", 0.3333, 0.0, 0.2381], ["H", 0.1667, 0.1667, 0.2381], ["H", 0.3333, 0.5, 0.2381], ["H", 0.5, 0.8333, 0.2381], ["H", 0.5, 0.3333, 0.2381], ["H", 0.6667, 0.6667, 0.2381], ["H", 0.8333, 0.0, 0.2381], ["H", 0.6667, 0.1667, 0.2381], ["H", 0.8333, 0.5, 0.2381], ["H", 0.0, 0.8333, 0.2381], ["H", 0.0, 0.3333, 0.2381], ["O", 0.1886, 0.3413, 0.967], ["O", 0.9387, 0.3182, 0.7723], ["O", 0.6764, 0.3336, 0.586], ["O", 0.9244, 0.7705, 0.6444], ["Ta", 0.1658, 0.154, 0.9418], ["O", 0.5087, 0.5224, 0.587], ["O", 0.1808, 0.6311, 0.6316], ["O", 0.4245, 0.9367, 0.7332], ["Ta", 0.838, 0.1694, 0.9242], ["Ta", 0.1367, 0.4469, 0.6467], ["Ta", 0.7228, 0.7544, 0.8412], ["O", 0.5326, 0.6202, 0.8234], ["O", 0.8192, 0.785, 0.8042], ["Nb", 0.7453, 0.5728, 0.6514], ["Nb", 0.8378, 0.1118, 0.7767], ["O", 0.6316, 0.6625, 0.8751], ["O", 0.2974, 0.7191, 0.7013], ["O", 0.9632, 0.3331, 0.6298], ["O", 0.7113, 0.5178, 0.9172], ["O", 0.0094, 0.5883, 0.7993], ["O", 0.6787, 0.6841, 0.6291], ["O", 0.6364, 0.8288, 0.9669], ["O", 0.3851, 0.6963, 0.7719], ["O", 0.2259, 0.4265, 0.732], ["Nb", 0.6597, 0.0117, 0.6134], ["O", 0.4193, 0.1995, 0.7467], ["O", 0.8473, 0.3477, 0.9239], ["O", 0.9912, 0.6806, 0.9174], ["O", 0.1577, 0.8123, 0.5908], ["O", 0.648, 0.9944, 0.9223], ["O", 0.6788, 0.3497, 0.9671], ["O", 0.6629, 0.9124, 0.7851], ["Nb", 0.8212, 0.492, 0.9441], ["O", 0.2296, 0.8634, 0.657], ["O", 0.0217, 0.5533, 0.7272], ["O", 0.359, 0.2337, 0.6376], ["O", 0.813, 0.1648, 0.5874], ["O", 0.5023, 0.5019, 0.9679], ["O", 0.8315, 0.164, 0.8852], ["Nb", 0.7712, 0.787, 0.7685], ["O", 0.6612, 0.0969, 0.7547], ["Nb", 0.4035, 0.5557, 0.7941], ["Nb", 0.3586, 0.3547, 0.6655], ["O", 0.9181, 0.5624, 0.6322], ["O", 0.3112, 0.3377, 0.9234], ["O", 0.019, 0.1782, 0.9241], ["O", 0.2197, 0.4926, 0.8104], ["O", 0.3559, 0.5144, 0.6346], ["O", 0.9115, 0.0089, 0.7601], ["O", 0.36, 0.6685, 0.5868], ["O", 0.8318, 0.6482, 0.9672], ["O", 0.6735, 0.3944, 0.6363], ["O", 0.1524, 0.2663, 0.6442], ["Nb", 0.3657, 0.3521, 0.7362], ["O", 0.5531, 0.4938, 0.6691], ["O", 0.7461, 0.9318, 0.8471], ["O", 0.4784, 0.1065, 0.6951], ["Nb", 0.1701, 0.5253, 0.708], ["O", 0.8518, 0.7109, 0.5875], ["Nb", 0.7978, 0.6957, 0.8954], ["Ta", 0.8132, 0.3624, 0.6137], ["O", 0.4625, 0.6618, 0.9232], ["O", 0.8289, 0.1612, 0.9645], ["O", 0.9981, 0.0172, 0.5859], ["O", 0.3141, 0.2622, 0.6991], ["O", 0.3258, 0.8231, 0.9225], ["O", 0.6272, 0.117, 0.8399], ["Ta", 0.875, 0.862, 0.614], ["O", 0.9899, 0.5126, 0.9664], ["O", 0.0227, 0.0241, 0.9673], ["O", 0.7121, 0.3507, 0.7282], ["O", 0.1793, 0.0108, 0.9202], ["O", 0.5337, 0.4888, 0.7275], ["Ta", 0.505, 0.8453, 0.942], ["O", 0.0344, 0.455, 0.6785], ["O", 0.354, 0.3841, 0.7758], ["O", 0.914, 0.3523, 0.8374], ["Nb", 0.7954, 0.1445, 0.8474], ["O", 0.3384, 0.6535, 0.9673], ["Ta", 0.49, 0.6555, 0.6115], ["O", 0.8485, 0.6874, 0.7469], ["Nb", 0.0183, 0.4348, 0.8053], ["O", 0.6756, 0.8361, 0.5873], ["O", 0.3151, 0.1696, 0.9671], ["O", 0.8221, 0.9883, 0.6288], ["Nb", 0.5456, 0.1564, 0.7307], ["O", 0.519, 0.9958, 0.5868], ["Nb", 0.3663, 0.4991, 0.9448], ["O", 0.1641, 0.8998, 0.7102], ["O", 0.1743, 0.3083, 0.5885], ["O", 0.8273, 0.5876, 0.6884], ["Nb", 0.1032, 0.7571, 0.6278], ["O", 0.6415, 0.8211, 0.7345], ["O", 0.8945, 0.131, 0.8118], ["O", 0.8393, 0.8478, 0.914], ["O", 0.3188, 0.1583, 0.5867], ["Nb", 0.847, 0.5484, 0.7236], ["Ta", 0.1624, 0.8329, 0.9306], ["Ta", 0.1949, 0.1708, 0.6126], ["O", 0.4796, 0.9681, 0.9676], ["Nb", 0.3061, 0.9052, 0.6936], ["O", 0.5939, 0.6331, 0.7731], ["Ta", 0.5315, 0.8667, 0.7547], ["O", 0.9678, 0.4801, 0.5872], ["O", 0.1596, 0.8318, 0.9677], ["O", 0.5265, 0.8328, 0.6301], ["O", 0.6843, 0.1677, 0.6324], ["O", 0.8821, 0.7517, 0.8588], ["O", 0.264, 0.4654, 0.6803], ["O", 0.0944, 0.9737, 0.6246]]}, "definitions": "The barrier for holes is the channel's valence edge less the insulator's, and that for electrons is the insulator's conduction edge less the channel's. By our own rule, the glass's valence edge passes over one filled level for every 20 anions, which in oxides usually puts it 0.2 to 0.7 eV under the highest, and with nitrogen can put it further. Its conduction edge passes over up to as many empty levels that are spread over fewer than ten atoms.", "run_times": ["r²SCAN and HSE06 on the channel's crystal (8 atoms): 8 s on 16 vCPUs (Intel Xeon).", "melt, quench and vibrations of the glass with PET-MAD, 6 runs (98 atoms): 1,903 to 2,252 s each on 4 vCPUs (AMD EPYC).", "r²SCAN relaxation of the glass in the DFT code, 6 runs (98 atoms): 242 to 1,054 s each on 16 vCPUs (AMD EPYC, Intel Xeon).", "levels of the glass in the DFT code, once with HSE06 and twice with dielectric-dependent PBE0, 6 runs (98 atoms): 221 to 472 s each on 16 vCPUs (AMD EPYC, Intel Xeon).", "melt and quench of the insulator on the channel with PET-MAD, 10 runs (278 atoms): 1,050 to 1,854 s each on 16 vCPUs (AMD EPYC).", "r²SCAN relaxation of the stack in the DFT code, 10 runs (374 atoms): 316 to 872 s each on 16 vCPUs (Intel Xeon)."]}